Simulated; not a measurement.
{"formula": "ScInTe3", "space_group": "Cmc2_1", "property": "quasiparticle band gap", "method": {"name": "G₀W₀ from r²SCAN, without phonons or spin–orbit coupling, but for the values that name the coupling", "program": "dft", "known_error": "In our tests on 16 semiconductors with heavy atoms, none an oxide, G₀W₀ from r²SCAN missed the measured band gap by 0.2 eV on average without spin–orbit coupling, and by 0.13 with it."}, "notes": ["For the gap with spin–orbit coupling, each band edge is moved as the coupling moves it in r²SCAN.", "The DFT code gives the quasiparticle levels, and our own scripts extrapolate them in plane waves and k-points and interpolate them onto a denser mesh of k-points.", "Coordinates of k are in the reciprocal axes of the conventional cell."], "structure": {"cell": {"a": 4.281, "b": 21.829, "c": 7.065}, "sites": [["Sc", "4a", 0, 0.1675, 0], ["In", "4a", 0, 0.3809, 0.0804], ["Te", "4a", 0, 0.0582, 0.7542], ["Te", "4a", 0, 0.2683, 0.2816], ["Te", "4a", 0, 0.3964, 0.695]], "relaxed_in": "r²SCAN+rVV10", "starting_structure": "a calculated one from the Alexandria database"}, "values": {"band_gap_eV": 1.48, "gap_type": "indirect", "valence_top_at": "Γ", "conduction_bottom_at": "zone-boundary point k = (0.5, 0.5, 0.5)", "least_direct_gap_eV": 1.57, "least_direct_gap_at": "Γ", "numerical_error_eV": 0.06, "quasiparticle_weight_at_valence_top": 0.76, "quasiparticle_weight_at_conduction_bottom": 0.74, "gap_between_the_same_states_in_r²SCAN_eV": 0.76, "gap_between_the_same_states_with_bare_exchange_eV": 6.9, "band_gap_with_spin_orbit_eV": 1.22, "least_direct_gap_with_spin_orbit_eV": 1.32}, "ground_state": {"method": "r²SCAN+rVV10", "program": "dft", "energy_above_hull_meV_per_atom": 18, "band_gap_eV": 0.75, "band_gap_with_spin_orbit_eV": 0.48, "magnetic_order": "none"}, "notes_on_the_results": {"notes": ["G₀W₀ starts from r²SCAN without rVV10, whose gap on this structure is 0.76 eV.", "On 48 k-points, with the screening and the empty bands cut off at 100 eV, G₀W₀'s gap is an unconverged 1.46 eV. Extrapolating the mesh, from 15 and 48 points, changes that by 0.00 eV. Extrapolating the basis, by runs with harder PAW files and cutoffs of up to 260 eV on a coarser mesh, and by a remainder that is fitted to higher cutoffs in small cells, changes it by +0.02 eV. The numerical error is about ±0.06 eV, mostly from the basis."]}, "run_times": {"this_property": ["G₀W₀@r²SCAN quasiparticle energies with their ground state, 3 runs (10 atoms): from 22 s (4 k-points, 822 bands, 100 eV screening cutoff) to 3.1 min (15 k-points, 822 bands, 100 eV screening cutoff) on 4 vCPUs, summing to 4.2 min.", "G₀W₀@r²SCAN quasiparticle energies with their ground state (10 atoms, 48 k-points, 822 bands, 100 eV screening cutoff): 61 s on 60 vCPUs (AMD EPYC).", "G₀W₀@r²SCAN quasiparticle energies with their ground state, 2 runs (10 atoms, 4 k-points): 26 s (1,669 bands, 165 eV screening cutoff) and 71 s (3,223 bands, 260 eV screening cutoff) on 16 vCPUs (AMD EPYC).", "r²SCAN+rVV10 single point with band energies, 2 runs (10 atoms, 60 k-points): 21 s (bands at 14 k-points) and 34 s (bands at 1 k-point) on 4 vCPUs.", "r²SCAN single point, 2 runs (10 atoms): 9 s (36 k-points) and 17 s (120 k-points) on 4 vCPUs (AMD EPYC 9R45).", "r²SCAN single point with band energies (10 atoms, 60 k-points, bands at 103 k-points): 14 s on 16 vCPUs (AMD EPYC).", "r²SCAN single point with band energies, 2 runs (10 atoms, 60 k-points): 17 s (bands at 16 k-points) and 37 s (bands at 1 k-point) on 4 vCPUs.", "r²SCAN+SOC single point with band energies (10 atoms, 60 k-points, with a search for the band edges over many further k-points): 19 s on 16 vCPUs (AMD EPYC).", "Together these used 2.0 vCPU-hours."]}}